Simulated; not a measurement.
{"formula": "Sc4Rh2PdAu", "space_group": "R-3m", "property": "electric field gradients and quadrupole couplings", "method": {"name": "r²SCAN", "program": "dft", "known_error": "In our tests on 74 crystals, 83 quadrupole couplings of various elements lay typically 10% from the measured ones, and within 25% four times in five, though small ones can be far off."}, "notes": ["Spin–orbit coupling is left out, which can move the gradients at and beside Au. In our tests it moved some heavy elements' by next to nothing, and Bi's in Bi₂Se₃ by over half."], "caution": "Some of these results are doubtful; see the notes after them.", "structure": {"cell": {"a": 4.635, "c": 22.724}, "sites": [["Sc", "6c", 0, 0, 0.1233], ["Sc", "6c", 0, 0, 0.3736], ["Rh", "6c", 0, 0, 0.2509], ["Pd", "3a", 0, 0, 0], ["Au", "3b", 0, 0, 0.5]], "relaxed_in": "r²SCAN", "starting_structure": "a calculated one from the Alexandria database"}, "values": {"sites": null}, "ground_state": {"method": "r²SCAN", "program": "dft", "energy_above_hull_meV_per_atom": 45, "magnetic_order": "none"}, "notes_on_the_results": {"notes": ["The gradients are for atoms at rest. Vzz is the tensor's principal value of largest size, in 10²¹ V/m², and η its asymmetry. C_Q is the size of eQVzz/h, for ¹⁹⁷Au, which has spin 3/2 and Q = +547 mb (Stone, IAEA, INDC(NDS)-0833, 2021). A site's number counts its element's sites in the structure's order. None is given as a value, since a gradient at Au didn't settle.", "The gradient at Au didn't settle, since its Vzz of about −0.24 changes by 0.24 on a coarser mesh of k-points.", "Vzz at other sites: Sc1 +0.13, Sc2 −0.10, Rh −0.16, Pd +0.47.", "At another element's site that isn't called unsure, a coarser mesh of k-points may change the gradient by up to a quarter, or by 0.04 × 10²¹ V/m² where it is small."]}, "run_times": {"this_property": ["r²SCAN single point with electric field gradients (8 atoms, 2,916 k-points, 800 eV cutoff): 41 s on 16 vCPUs (AMD EPYC).", "r²SCAN single point with electric field gradients (8 atoms, 1,372 k-points, 800 eV cutoff): 68 s on 4 vCPUs (AMD EPYC).", "Together these used 15 vCPU-minutes."]}}